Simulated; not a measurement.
{"formula": "BaNb7O9", "space_group": "P4/mmm", "property": "orbital make-up of the electronic states", "method": {"name": "r²SCAN, with Löwdin's projections of the states", "program": "our DFT code", "known_error": "In our tests on 61 crystals, our DFT code and VASP agreed within 0.05 eV on a centre and 1 point on a share nine times in ten, but another choice of orbitals often changes a share by 10 to 60% of itself, and typically moves a centre by 0.1 eV, or by 0.3 for an early metal's d and 0.7 for a metal's p."}, "notes": ["Our DFT code projects the states on free atoms' orbitals, made orthogonal by Löwdin's method, and our own script averages over energy, so counts and shares are approximate.", "A shell's centre is the mean energy of the middle 80% of its filled states, over all its element's atoms, and its marks are the means around their 10% and 90% points. Its count includes its share of the bonds, so a formally empty shell has one too.", "What a shell has below the lowest energy that is counted, as in the 2s bands of N, O and F, is left out, so its count can be short.", "Energies are from the Fermi level, and states are counted down to −12 eV, or −17 for Ba 5p. A shell may have gaps between its marks, so its centre is a mean and needn't be a level. Weight in a distant band can pull a mark far out, and the centre too.", "Densities of states are of both spins, and are converged to about 5%, except beside narrow peaks and in dips. Those at the Fermi level are averaged over about 0.1 eV, so beside a steep edge they take in its tail.", "The rest of the states lies in shells that aren't named, such as most elements' outer s, or in no orbital, as between the atoms. Most metals' empty p shells aren't projected on, so their neighbours' counts and shares take in part of that weight.", "The empty d shell of Ba is projected on for the shares, and not for the counts.", "The d shell of Ba is wide enough to take in part of the neighbours' states, so its weight at the Fermi level can be too high.", "These states are calculated without spin–orbit coupling, which would split Ba 5p."], "values": {"filled_shells": {"Ba 5p": {"electrons_per_atom": 5.9, "centre_eV": -13.65, "lower_mark_eV": -13.8, "upper_mark_eV": -12.5}, "Nb 4d": {"electrons_per_atom": 3.5, "centre_eV": -3.6, "lower_mark_eV": -7.8, "upper_mark_eV": -0.8}, "O 2p": {"electrons_per_atom": 4.9, "centre_eV": -6.22, "lower_mark_eV": -8.1, "upper_mark_eV": -4.2}}, "states_at_the_fermi_level_per_eV_per_atom": 0.21, "mean_states_per_eV_per_atom_in_ranges_from_the_fermi_level": {"−1.5 to 0 eV": 0.29, "−0.3 to 0 eV": 0.21, "0 to 0.3 eV": 0.24, "0 to 1.5 eV": 0.5}, "shares_at_the_fermi_level_percent": {"Nb 4d": 84, "O 2p": 8, "Ba 5d": 1, "the rest": 7}, "states_at_the_fermi_level_per_eV_per_atom_of_its_element": {"Ba 5d": 0.028, "Nb 4d": 0.43, "O 2p": 0.031}}, "structure": {"cell": {"a": 4.2, "c": 12.451}, "sites": [["Ba", "1a", 0, 0, 0], ["Nb", "1d", 0.5, 0.5, 0.5], ["Nb", "2h", 0.5, 0.5, 0.1684], ["Nb", "4i", 0, 0.5, 0.3284], ["O", "1c", 0.5, 0.5, 0], ["O", "2e", 0, 0.5, 0.5], ["O", "2g", 0, 0, 0.3344], ["O", "4i", 0, 0.5, 0.1609]], "relaxed_in": "r²SCAN", "starting_structure": "a measured one from the Crystallography Open Database"}, "ground_state": {"method": "r²SCAN", "program": "our DFT code", "energy_above_hull_meV_per_atom": 0, "magnetic_order": "none"}, "notes_on_the_results": {"notes": ["Within 1.5 eV of the Fermi level the density of states, per eV and atom and averaged over about 0.1 eV, is highest (0.73) at +0.95 eV. Within 1.5 eV of the Fermi level it is lowest (0.18) at −0.50 eV."]}, "run_times": {"this_property": ["Our DFT code, r²SCAN single point with density of states, 2 runs (17 atoms, 243 k-points, 1,536-point k-mesh for the density of states): 29 to 31 s each on 16 vCPUs (AMD EPYC).", "Of these, the runs added for the analysis of the shells used 8.3 vCPU-minutes.", "Of these, the runs added for the analysis of the Fermi level used 7.7 vCPU-minutes."]}}